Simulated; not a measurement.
{"formula": "V0.5Cr0.5B2", "space_group": "P6/mmm", "property": "random alloy", "of": {"alloy": "V1-xCrxB2", "x": 0.5}, "method": {"name": "r²SCAN on a special quasirandom cell of 60 atoms, at 0 K and without the entropy of mixing", "program": "The DFT code, and icet 4.0 for the arrangement", "known_error": "We have no test on such alloys, and in our tests on eight alloys of two metals, the mixing energy missed the measured or fitted one by 17 meV per atom on average, and by 48 in Cu–Au."}, "notes": ["In our tests on metals, r²SCAN made strong magnets' moments 14% too large on average, and gave moments to many that have no magnetic order, which can also shift a mixing energy.", "The distances are means over each shared site's 12 nearest atoms.", "The formation energy is relative to antiferromagnetic bcc Cr, bcc V and α-rhombohedral B.", "r²SCAN puts the magnetic metals Cr, Fe and Co too low in energy beside many of their compounds, so one that has been made can seem unstable, most of all where that element is among its competing phases. In our tests, the formation energies of CoSb, Co₂P, Zr₂Co, HfCo₂, FeGe, FeSi and Cr₃Si lay about 0.1 to 0.2 eV per atom above measured ones, but those of Pt's alloys with Cr or Fe (CrPt₃, FePt, FePt₃ and Fe₃Pt) lay about as far below."], "structure": {"cell": {"a": 2.969, "c": 3.071}, "sites": [[{"V": 0.5, "Cr": 0.5}, "1a", 0, 0, 0], ["B", "2d", "1/3", "2/3", 0.5]], "relaxed_in": "r²SCAN", "starting_structure": "one between the relaxed VB2 and CrB2, both begun in the structure of VB2, which is a measured one from the Crystallography Open Database"}, "values": {"mixing_energy_meV_per_atom": 9.5, "interaction_parameter_eV_per_shared_site": 0.114, "formation_energy_eV_per_atom": -0.553, "net_spin_moment_μB_per_atom": null, "mean_sizes_of_spin_moments_in_atomic_spheres_μB": {"Cr": 1.89, "V": 0.28}, "density_g_per_cm3": 5.18, "volume_Å3_per_atom": 7.82, "volume_above_vegards_law_percent": 0.4, "mean_nearest_neighbour_distances_Å": {"V–B": 2.3, "Cr–B": 2.3}}, "ground_state": {"method": "r²SCAN", "program": "dft", "energy_above_hull_meV_per_atom": 9}, "notes_on_the_results": {"notes": ["The mixing energy takes the end members on the cell's own k-points, and would be 9.4 meV per atom with them on their usual meshes. In our tests on small cells of metals, the k-points left errors of up to 4 meV per atom in the mixing energy.", "The cell's spins were started in the antiferromagnetic order that was found for CrB2. No other start was tried, so a lower state may exist, and a real alloy's spins may be disordered. The mixing energy is taken from each end member's own lowest state, which for VB2 has no moments.", "The cell's net moment of 0.04 μB per atom doesn't count as a value, since it depends on how this one arrangement shares the atoms between the two directions of spin.", "The structure is the supercell's average, in VB2's symmetry, and the atoms lie up to 0.05 Å from its sites. A learned potential took the relaxation's first steps, and DFT finished it.", "The crystal lies 10 meV per atom above another structure of this formula, one from the Materials Project in space group P6/mmm. That structure has a formation energy of −0.562 eV per atom and 7.9 Å³ per atom, and is listed with 6 atoms in its primitive cell. On its own mesh of k-points, that structure's gap is zero in r²SCAN."]}, "run_times": {"this_property": ["r²SCAN single point, 28 runs: from 3 s (3 atoms, 8×8×8 k-mesh, spin-polarised) to 16 s (6 atoms, 1,848 k-points, spin-polarised) on 4 vCPUs, summing to 3.1 min.", "r²SCAN single point, 2 runs (spin-polarised): 7 s (6 atoms, 2,160 k-points) and 6.6 min (60 atoms, 6×6×6 k-mesh) on 16 vCPUs (AMD EPYC).", "r²SCAN relaxation, 4 runs: from 6 s (3 atoms, 1,764 k-points, 6 steps) to 13 s (3 atoms, 22×22×22 k-mesh, 5 steps) on 4 vCPUs, summing to 37 s.", "r²SCAN relaxation, 4 runs (spin-polarised): from 7 s (6 atoms, 800 k-points, 7 steps) to 5.2 min (60 atoms, 96 k-points, 5 steps) on 16 vCPUs (AMD EPYC), summing to 5.7 min.", "r²SCAN single point with band energies (3 atoms, 13×13×13 k-mesh, bands at 632 k-points): 5 s on 4 vCPUs (AMD EPYC).", "r²SCAN single point with band energies (6 atoms, 1,848 k-points, bands at 670 k-points, spin-polarised): 9 s on 16 vCPUs (AMD EPYC).", "The learned potential PET-OMat, first guess at the structure, which DFT may not use (3 atoms): 8 s on 4 vCPUs (AMD EPYC).", "The learned potential PET-OMat, relaxations of the shaken end members, with the choice of their supercell (60 atoms): 27 s on 4 vCPUs (AMD EPYC).", "icet and the learned potential PET-OMat, search for a special quasirandom structure, and its relaxation to start DFT from (60 atoms): 34 s on 4 vCPUs (AMD EPYC).", "Together these used 3.7 vCPU-hours.", "Its runs, timed or not, include those on its pure end members."]}}